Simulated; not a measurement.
{"molecule": "PtOCl", "what": "How chlorooxoplatinum ionises, takes up an electron and breaks into ions, in the gas", "formula": "ClOPt", "about": "Each species is calculated as one molecule in vacuum, in its lowest form found. Molecules are chosen to fill series, and some have never been made.", "series": ["The ions of MOCl, in the gas", "The ions of Pt(O)X, in the gas", "The ions of PtOClₙ, in the gas", "Ions by the loss of O from MOCl, in the gas", "Ions by the loss of O from Pt(O)X, in the gas", "Ions by the loss of O from PtOClₙ, in the gas", "Ions by the loss of Cl from MOCl, in the gas", "Ions by the loss of X from Pt(O)X, in the gas"], "method": {"program": "PySCF 2.15.1, with density fitting. Our own code converges most of its orbitals, by direct minimisation, moves the atoms, and does some of its sums in a faster order.", "structures": "Relaxed in ωB97X-D3(BJ) and def2-TZVP (def2-SVP on C and H past 12 atoms), with core potentials beyond Kr, and with diffuse s and p functions for an anion. Differences of its forces gave the harmonic vibrations. Hirshfeld's charges and spins rest on spherical, spin-restricted Hartree–Fock atoms in their ground configurations, with fractional fillings.", "search": "A neutral's shapes, conformers and spins were searched with the learned potential OrbMol-v2, and then with DFT. Each ion was relaxed in its likely spins, first in def2-SVP, from the neutral's structure, from forms that the potential proposed and, with up to 8 atoms, from stretched and bent ones. It's the lowest form that any start reached, even if its bonds changed. Other isomers weren't searched for, and may lie lower.", "energies": "Differences of single points on those structures, with all electrons and scalar relativity (X2C), in x2c-TZVPPall with diffuse s, p and d functions (on H, x2c-TZVPall with a diffuse s). Each electronic state is the lowest found in ωB97X-D3(BJ), and the other methods start from it. Open shells are unrestricted, and so is a singlet where that was found to lower it. The main method is ωB97M-V, whose VV10 term is added after convergence, and B2GP-PLYP is a double hybrid. Each species has the spin that is lowest in ωB97M-V, unless all three other functionals put another lower. PBE0, and r²SCAN more so, tend to spread a hole or an extra electron too widely, which makes such ions too stable. An anion counts only if it holds its electron, in ωB97M-V and at its own structure, since the energy of one that doesn't depends on the basis.", "CCSD(T)": "On BHandHLYP's determinant of the same state, in x2c-QZVPPall with diffuse s to f functions (on H, x2c-TZVPPall with diffuse s and p). The empty orbitals are cut to the natural ones with fillings over about 10⁻⁴, and MP2 adds the rest. The valence is correlated, with the outer core of groups 1 to 12 and the filled d shell of groups 13 and 14. It isn't extrapolated to a complete basis.", "shared_terms": "Every method's value includes the same spin–orbit shift, from two-component X2C with Boettger's screening, in a split-valence basis, with 30% exact and 70% non-collinear Slater exchange, whose spin part is scaled where a transition metal's spin would otherwise change. In tests that scaling itself lowered a state by up to 0.14 eV (2% of an ionisation energy), and which states had it isn't recorded. The shift can also miss much of a degenerate level's lowering, which matters most in small radicals of heavy metals. Adiabatic values and thresholds are for 0 K, with the same unscaled zero-point energies. Vertical ones have none. An affinity is positive where the anion lies below the neutral.", "neutrals_whose_search_was_refined_in_PBE0-D3(BJ)_in_dft": ["PtCl"]}, "checks_against_measurements": ["On 24 measured vertical ionisation energies of transition metals' compounds (d⁰ and d¹⁰ halides and oxides, metallocenes and two carbonyls), ωB97M-V is off by a mean of 0.22 eV (2.3%), which passes the limit of 5% that was set beforehand, as do its trends. It had no case like this one, so this counts as unchecked.", "On 23 measured adiabatic ionisation energies of transition metals' compounds (small oxides, carbonyls, Cp compounds and three monofluorides), ωB97M-V is off by a mean of 0.22 eV (2.9%), which passes the limit of 5% that was set beforehand, as do its trends. It had no case like this one, so this counts as unchecked.", "On 36 measured adiabatic electron affinities of transition metals' compounds (mostly oxides and carbonyls, with only two halides), ωB97M-V is off by a mean of 0.20 eV (9.8%), which passes the limit of 12% that was set beforehand, as do its trends. It had no case like this one, so this counts as unchecked.", "On 14 measured vertical detachment energies (two thirds of them of metal halides' closed-shell anions), ωB97M-V is off by a mean of 0.13 eV (2.7%), but that is too few to judge. It gave no value for 1 more. Its mean signed error is -2.0%, and its largest is 0.22 eV. Its differences between related molecules are 17% off, and 5 of the 5 that are clearly not zero have the right sign. The other methods' mean errors are PBE0-D3(BJ) 11.1% on 14, r²SCAN-D4 15.0% on 14, B2GP-PLYP-D3(BJ) 5.4% on 14, CCSD(T) 1.2% on 14.", "On 16 measured thresholds of dissociative ionisation (of halomethanes, three hydrides and three carbonyls), ωB97M-V is off by a mean of 0.25 eV (2.1%), which passes the limit of 3% that was set beforehand, as do its trends. It had no case like this one, so this counts as unchecked.", "Vertical affinities and the other thresholds have no check of their own."], "check_of_the_search": "120 of these molecules, of up to 25 atoms, were drawn at random and calculated again from other starts, with twice the search. Of 63 main-group ones, 59 kept their ionisation energies and adiabatic affinity within 0.05 eV (about 0.5% of an ionisation energy), and in 1 a value changed by over 0.2 eV or only one search found the ion. Of 57 with a transition metal, 54 kept their ionisation energies and adiabatic affinity within 0.05 eV (about 0.5% of an ionisation energy), and in none a value changed by over 0.2 eV or only one search found the ion.", "check_in_a_second_code": "Psi4 1.11 repeated ωB97M-V's single points for 56 small molecules drawn at random, from its own first guess and with no search for the electronic state. Of 99 adiabatic ionisation energies and affinities, 88 agree within 0.02 eV (about 0.2% of an ionisation energy, or 1% of an affinity), and 9 differ by over 0.1 eV. In 8 of those Psi4's total energies are the higher, as they would be if it stopped in a higher state. The median difference is 0.3 meV. ", "doubts": ["Some of these results are doubtful; see the notes after them."], "ionisation": {"vertical_ionisation_energy": {"eV": {"ωB97M-V": 10.54, "PBE0-D3(BJ)": 10.46, "r²SCAN-D4": 10.46, "B2GP-PLYP-D3(BJ)": 10.74, "CCSD(T)": 10.63}, "agreement": "They agree on its sign, and span 0.28 eV (3% of ωB97M-V's).", "of_which_eV": {"spin–orbit": 0.0}}, "adiabatic_ionisation_energy": {"eV": {"ωB97M-V": 10.53, "PBE0-D3(BJ)": 10.44, "r²SCAN-D4": 10.43, "B2GP-PLYP-D3(BJ)": 10.43, "CCSD(T)": 10.59}, "agreement": "They agree on its sign, and span 0.16 eV (2% of ωB97M-V's).", "of_which_eV": {"zero-point": 0.01, "spin–orbit": 0.12}}, "the_ion's_relaxation_from_the_neutral's_structure_in_ωB97M-V_eV": -0.14, "the_orbital_that_is_emptied_in_ωB97M-V": {"percent_on": {"Pt 5d": 38, "Pt 6s": 34, "O 2p": 22}, "rms_radius_Å": 1.4, "without_that_electron_it_is_a": "triplet"}}, "attachment": {"vertical_electron_affinity": {"eV": {"ωB97M-V": 3.03, "PBE0-D3(BJ)": 2.96, "r²SCAN-D4": 2.84, "B2GP-PLYP-D3(BJ)": 3.17, "CCSD(T)": 2.94}, "agreement": "They agree on its sign, and span 0.33 eV (11% of ωB97M-V's).", "of_which_eV": {"spin–orbit": -0.19}}, "adiabatic_electron_affinity": {"eV": {"ωB97M-V": 3.57, "PBE0-D3(BJ)": 3.48, "r²SCAN-D4": 3.38, "B2GP-PLYP-D3(BJ)": 3.76, "CCSD(T)": 3.52}, "agreement": "They agree on its sign, and span 0.38 eV (11% of ωB97M-V's).", "of_which_eV": {"zero-point": 0.0, "spin–orbit": -0.21}}, "anion's_vertical_detachment_energy": {"eV": {"ωB97M-V": 3.69, "PBE0-D3(BJ)": 3.68, "r²SCAN-D4": 3.79, "B2GP-PLYP-D3(BJ)": 3.98, "CCSD(T)": 3.9}, "agreement": "They agree on its sign, and span 0.30 eV (8% of ωB97M-V's).", "of_which_eV": {"spin–orbit": -0.1}}, "the_ion's_relaxation_from_the_neutral's_structure_in_ωB97M-V_eV": -0.56, "the_extra_electron's_orbital_in_the_relaxed_anion_in_ωB97M-V": {"percent_on": {"Pt 6s": 45, "Pt 5d": 40, "O 2p": 13}, "rms_radius_Å": 1.5, "without_that_electron_it_is_a": "quartet"}}, "breaking": {"a_threshold_is": "The least energy that an electron has to bring, for two parts at rest in their lowest forms. An ion can appear later than that, since no barrier or rate of breaking is calculated, and attachment happens only at the molecule's resonances, which aren't calculated either. A negative threshold means that the step gives out energy. To break a bond into neutrals or an ion pair, an electron usually has to excite the molecule first, which can take several eV more than the energy given. Only the breaks that are listed were calculated, and another, such as one within a ligand or the loss of H2 or HX, may need less.", "breaks": [{"parts": [{"species": "PtCl", "name": "platinum monochloride", "spins": {"PtCl": "doublet", "PtCl⁺": "triplet", "PtCl⁻": "singlet"}, "in_ωB97M-V_eV": {"adiabatic ionisation energy": 9.57, "adiabatic electron affinity": 2.03}}, {"species": "O", "name": "oxygen atom", "spins": {"O": "triplet", "O⁺": "quartet", "O⁻": "doublet"}, "in_ωB97M-V_eV": {"adiabatic ionisation energy": 13.79, "adiabatic electron affinity": 1.47}}], "thresholds": [{"bond dissociation energy at 0 K": "PtOCl → PtCl + O", "eV": {"ωB97M-V": 3.6, "PBE0-D3(BJ)": 3.95, "r²SCAN-D4": 4.75, "B2GP-PLYP-D3(BJ)": 3.87, "CCSD(T)": 4.08}, "agreement": "They agree on its sign, and span 1.15 eV (32% of ωB97M-V's).", "of_which_eV": {"zero-point": -0.06, "spin–orbit": -0.04}}, {"dissociative ionisation": "e⁻ + PtOCl → PtCl⁺ + O + 2 e⁻", "eV": {"ωB97M-V": 13.17, "PBE0-D3(BJ)": 13.42, "r²SCAN-D4": 14.1, "B2GP-PLYP-D3(BJ)": 13.42, "CCSD(T)": 13.63}, "agreement": "They agree on its sign, and span 0.93 eV (7% of ωB97M-V's).", "of_which_eV": {"zero-point": -0.06, "spin–orbit": -0.14}, "dissociation_energy_of_PtOCl⁺_into_these_in_ωB97M-V_eV": 2.64}, {"dissociative ionisation": "e⁻ + PtOCl → PtCl + O⁺ + 2 e⁻", "eV": {"ωB97M-V": 17.39, "PBE0-D3(BJ)": 17.78, "r²SCAN-D4": 18.44, "B2GP-PLYP-D3(BJ)": 17.52, "CCSD(T)": 17.58}, "agreement": "They agree on its sign, and span 1.05 eV (6% of ωB97M-V's).", "of_which_eV": {"zero-point": -0.06, "spin–orbit": -0.04}, "dissociation_energy_of_PtOCl⁺_into_these_in_ωB97M-V_eV": 6.86}, {"dissociative attachment": "e⁻ + PtOCl → PtCl⁻ + O", "eV": {"ωB97M-V": 1.57, "PBE0-D3(BJ)": 1.79, "r²SCAN-D4": 2.37, "B2GP-PLYP-D3(BJ)": 1.5, "CCSD(T)": 1.66}, "agreement": "They agree on its sign, and span 0.87 eV (55% of ωB97M-V's).", "of_which_eV": {"zero-point": -0.07, "spin–orbit": 0.27}, "dissociation_energy_of_PtOCl⁻_into_these_in_ωB97M-V_eV": 5.14}, {"dissociative attachment": "e⁻ + PtOCl → PtCl + O⁻", "eV": {"ωB97M-V": 2.13, "PBE0-D3(BJ)": 2.58, "r²SCAN-D4": 3.26, "B2GP-PLYP-D3(BJ)": 2.5, "CCSD(T)": 2.69}, "agreement": "They agree on its sign, and span 1.13 eV (53% of ωB97M-V's).", "of_which_eV": {"zero-point": -0.06, "spin–orbit": -0.04}, "dissociation_energy_of_PtOCl⁻_into_these_in_ωB97M-V_eV": 5.7}, {"ion pair": "e⁻ + PtOCl → PtCl⁺ + O⁻ + e⁻", "eV": {"ωB97M-V": 11.7, "PBE0-D3(BJ)": 12.06, "r²SCAN-D4": 12.61, "B2GP-PLYP-D3(BJ)": 12.04, "CCSD(T)": 12.24}, "agreement": "They agree on its sign, and span 0.91 eV (8% of ωB97M-V's).", "of_which_eV": {"zero-point": -0.06, "spin–orbit": -0.15}}]}, {"parts": [{"species": "PtO", "name": "platinum monoxide", "spins": {"PtO": "triplet", "PtO⁺": "quartet", "PtO⁻": "doublet"}, "in_ωB97M-V_eV": {"adiabatic ionisation energy": 9.63, "adiabatic electron affinity": 2.1}}, {"species": "Cl", "name": "chlorine atom", "spins": {"Cl": "doublet", "Cl⁺": "triplet", "Cl⁻": "singlet"}, "in_ωB97M-V_eV": {"adiabatic ionisation energy": 12.99, "adiabatic electron affinity": 3.59}}], "thresholds": [{"bond dissociation energy at 0 K": "PtOCl → PtO + Cl", "eV": {"ωB97M-V": 3.34, "PBE0-D3(BJ)": 3.38, "r²SCAN-D4": 3.52, "B2GP-PLYP-D3(BJ)": 3.05, "CCSD(T)": 3.3}, "agreement": "They agree on its sign, and span 0.47 eV (14% of ωB97M-V's).", "of_which_eV": {"zero-point": -0.03, "spin–orbit": 0.13}}, {"dissociative ionisation": "e⁻ + PtOCl → PtO⁺ + Cl + 2 e⁻", "eV": {"ωB97M-V": 12.97, "PBE0-D3(BJ)": 13.17, "r²SCAN-D4": 13.59, "B2GP-PLYP-D3(BJ)": 13.17, "CCSD(T)": 13.23}, "agreement": "They agree on its sign, and span 0.62 eV (5% of ωB97M-V's).", "of_which_eV": {"zero-point": -0.04, "spin–orbit": 0.19}, "dissociation_energy_of_PtOCl⁺_into_these_in_ωB97M-V_eV": 2.44}, {"dissociative ionisation": "e⁻ + PtOCl → PtO + Cl⁺ + 2 e⁻", "eV": {"ωB97M-V": 16.32, "PBE0-D3(BJ)": 16.35, "r²SCAN-D4": 16.55, "B2GP-PLYP-D3(BJ)": 15.94, "CCSD(T)": 16.2}, "agreement": "They agree on its sign, and span 0.61 eV (4% of ωB97M-V's).", "of_which_eV": {"zero-point": -0.03, "spin–orbit": 0.15}, "dissociation_energy_of_PtOCl⁺_into_these_in_ωB97M-V_eV": 5.79}, {"dissociative attachment": "e⁻ + PtOCl → PtO⁻ + Cl", "eV": {"ωB97M-V": 1.23, "PBE0-D3(BJ)": 1.3, "r²SCAN-D4": 1.44, "B2GP-PLYP-D3(BJ)": 1.01, "CCSD(T)": 1.1}, "agreement": "They agree on its sign, and span 0.43 eV (35% of ωB97M-V's).", "of_which_eV": {"zero-point": -0.04, "spin–orbit": -0.11}, "dissociation_energy_of_PtOCl⁻_into_these_in_ωB97M-V_eV": 4.8}, {"dissociative attachment": "e⁻ + PtOCl → PtO + Cl⁻", "eV": {"ωB97M-V": -0.25, "PBE0-D3(BJ)": -0.14, "r²SCAN-D4": -0.05, "B2GP-PLYP-D3(BJ)": -0.46, "CCSD(T)": -0.22}, "agreement": "They leave its sign open, as one is within 0.05 eV of zero, and span 0.41 eV (164% of ωB97M-V's).", "of_which_eV": {"zero-point": -0.03, "spin–orbit": 0.17}, "dissociation_energy_of_PtOCl⁻_into_these_in_ωB97M-V_eV": 3.32}, {"ion pair": "e⁻ + PtOCl → PtO⁺ + Cl⁻ + e⁻", "eV": {"ωB97M-V": 9.38, "PBE0-D3(BJ)": 9.65, "r²SCAN-D4": 10.02, "B2GP-PLYP-D3(BJ)": 9.66, "CCSD(T)": 9.7}, "agreement": "They agree on its sign, and span 0.64 eV (7% of ωB97M-V's).", "of_which_eV": {"zero-point": -0.04, "spin–orbit": 0.23}}]}], "notes": ["In ωB97M-V the lowest dissociative ionisation here is e⁻ + PtOCl → PtO⁺ + Cl + 2 e⁻, at 12.97 eV. It's the lowest in the other methods too.", "In ωB97M-V the lowest dissociative attachment here is e⁻ + PtOCl → PtO + Cl⁻, at -0.25 eV. It's the lowest in the other methods too."]}, "structures": [{"species": "PtOCl", "spin": "doublet", "⟨S²⟩_in_ωB97M-V": 0.93, "spins_relaxed": ["doublet", "quartet"], "electronic_energies_of_other_low_spins_over_this_one_eV": {"quartet": {"ωB97M-V": -0.03, "PBE0-D3(BJ)": 0.03, "r²SCAN-D4": 0.25, "B2GP-PLYP-D3(BJ)": 0.04}}, "starts_relaxed": {"by the learned potential": 18, "by DFT": 10}, "in_ωB97X-D3(BJ)": {"parts": [{"part": "Pt", "count": 1, "Hirshfeld_charge_e": 0.38, "Hirshfeld_spin": 0.33}, {"part": "O", "count": 1, "distances_Å": {"Pt–O": 1.714}, "Hirshfeld_charge_e": -0.21, "Hirshfeld_spin": 0.67}, {"part": "Cl", "count": 1, "distances_Å": {"Pt–Cl": 2.171}, "Hirshfeld_charge_e": -0.17, "Hirshfeld_spin": 0.01}], "angles_degrees": {"Cl–Pt–O": [148]}, "zero_point_energy_eV": 0.088, "harmonic_wavenumbers_cm⁻¹": "101 412 900", "atoms_Å": "Pt 0.000 0.000 0.000; O 1.554 0.383 0.611; Cl -1.940 0.708 -0.671"}}, {"species": "PtOCl⁺", "spin": "triplet", "⟨S²⟩_in_ωB97M-V": 2.03, "spins_relaxed": ["singlet", "triplet", "quintet", "septet"], "electronic_energies_of_other_low_spins_over_this_one_eV": {"singlet": {"ωB97M-V": 0.3, "PBE0-D3(BJ)": 0.25, "r²SCAN-D4": 0.21, "B2GP-PLYP-D3(BJ)": 0.43, "note": "This is a mixture of spins (⟨S²⟩ is 1.01 in ωB97M-V), so the pure singlet's gap may differ much. It's probably about twice as large."}}, "starts_relaxed": {"by the learned potential": 80, "by DFT": 25}, "in_ωB97X-D3(BJ)": {"parts": [{"part": "Pt", "count": 1, "Hirshfeld_charge_e": 0.89, "Hirshfeld_spin": 0.91}, {"part": "O", "count": 1, "distances_Å": {"Pt–O": 1.696}, "Hirshfeld_charge_e": 0.02, "Hirshfeld_spin": 1.03}, {"part": "Cl", "count": 1, "distances_Å": {"Pt–Cl": 2.141}, "Hirshfeld_charge_e": 0.09, "Hirshfeld_spin": 0.06}], "angles_degrees": {"Cl–Pt–O": [117]}, "zero_point_energy_eV": 0.093, "harmonic_wavenumbers_cm⁻¹": "120 452 923", "atoms_Å": "Pt 0.000 0.000 0.000; O 1.423 0.761 0.520; Cl -1.632 1.262 -0.573"}}, {"species": "PtOCl⁻", "spin": "triplet", "⟨S²⟩_in_ωB97M-V": 2.02, "spins_relaxed": ["singlet", "triplet"], "electronic_energies_of_other_low_spins_over_this_one_eV": {"singlet": {"ωB97M-V": 0.35, "PBE0-D3(BJ)": 0.31, "r²SCAN-D4": 0.3, "B2GP-PLYP-D3(BJ)": 0.29, "note": "This is a mixture of spins (⟨S²⟩ is 1.01 in ωB97M-V), so the pure singlet's gap may differ much. It's probably about twice as large."}}, "starts_relaxed": {"by the learned potential": 44, "by DFT": 16}, "in_ωB97X-D3(BJ)": {"parts": [{"part": "Pt", "count": 1, "Hirshfeld_charge_e": -0.1, "Hirshfeld_spin": 1.03}, {"part": "O", "count": 1, "distances_Å": {"Pt–O": 1.775}, "Hirshfeld_charge_e": -0.44, "Hirshfeld_spin": 0.85}, {"part": "Cl", "count": 1, "distances_Å": {"Pt–Cl": 2.288}, "Hirshfeld_charge_e": -0.46, "Hirshfeld_spin": 0.12}], "angles_degrees": {"Cl–Pt–O": [180]}, "zero_point_energy_eV": 0.091, "harmonic_wavenumbers_cm⁻¹": "141 142 331 855", "atoms_Å": "Pt 0.000 0.000 0.000; O 1.660 -0.013 0.628; Cl -2.141 0.018 -0.808"}}], "notes_on_the_results": {"doubts": ["ωB97M-V is 0.56 eV from CCSD(T) for e⁻ + PtOCl → PtCl + O⁻ (and over 0.35 eV for 3 more thresholds), so the main value is unsure.", "CCSD(T) is unsure, since its triples move it by 0.68 eV for e⁻ + PtOCl → PtCl + O⁺ + 2 e⁻ (and over 0.6 eV for 2 more thresholds).", "The methods disagree on the spin of PtOCl: the quartet is lower in ωB97M-V, by up to 0.03 eV. The relaxed PtOCl is taken as the doublet in every method.", "In ωB97M-V, PtOCl is a mixture of spins (⟨S²⟩ is 0.93, against 0.75 for a pure doublet), and no energy is corrected for that.", "In ωB97M-V, PtOCl⁺ at the neutral's structure is a mixture of spins (⟨S²⟩ is 2.23, against 2.00 for a pure triplet), and no energy is corrected for that."]}, "run_times": ["search over shapes, conformers and spins, with the learned potential OrbMol-v2, 2 runs (2 to 3 atoms): 13 to 15 s each on 4 vCPUs (AMD EPYC).", "ωB97X-D3(BJ) relaxations of a neutral species, with its vibrations, and its single points in four functionals and with spin–orbit coupling, and its ions at that structure, its Hartree–Fock orbitals and its dipole in small fields, in PySCF, 5 runs (1 to 3 atoms): 20 to 611 s each on 4 vCPUs (AMD EPYC).", "CCSD(T) in a quadruple-zeta basis, in PySCF, 12 runs (2 to 3 atoms): 80 to 594 s each on 8 vCPUs (AMD EPYC).", "search over the ions' shapes, conformers and spins, with the learned potential OrbMol-v2 (3 atoms): 39 s on 4 vCPUs (AMD EPYC).", "ωB97X-D3(BJ) relaxations of a cation, with its vibrations, and its single points in four functionals and with spin–orbit coupling, in PySCF, 5 runs (1 to 3 atoms): 7 to 848 s each on 4 vCPUs (AMD EPYC).", "ωB97X-D3(BJ) relaxations of an anion, with its vibrations, and its single points in four functionals and with spin–orbit coupling, in PySCF, 5 runs (1 to 3 atoms): 10 to 690 s each on 4 vCPUs (AMD EPYC).", "CCSD(T) in a quadruple-zeta basis, in PySCF, 6 runs (1 atoms): 5 to 10 s each on 4 vCPUs (AMD EPYC)."]}